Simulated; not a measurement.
{"formula": "CdSnAs2", "space_group": "I-42d", "property": "relaxed structure and ground state", "method": {"name": "rev-vdW-DF2", "program": "VASP 6.6.1", "in_general": "The crystal is relaxed with density functional theory in VASP, a plane-wave PAW code, using rev-vdW-DF2, a nonlocal van der Waals functional, with spin. DFT starts from a learned potential's guess (PET-MAD or PET-OMat) where that lies near the starting structure, and from the starting structure too where the guess goes far. A few collinear magnetic orders are tried wherever a moment survives, and the relaxation keeps the starting symmetry unless such an order lowers it. All this is at 0 K, for perfectly ordered crystals, without zero-point energy, spin–orbit coupling or a Hubbard U. VASP gives the energies, forces and stresses, and our own optimiser moves the atoms and the cell, with the stress corrected for the finite cutoff."}, "structure": {"cell": {"a": 6.168, "c": 12.1}, "sites": [["Cd", "4a", 0, 0, 0], ["Sn", "4b", 0, 0, 0.5], ["As", "8d", 0.2519, 0.25, 0.125]], "relaxed_in": "rev-vdW-DF2", "starting_structure": "a calculated one from the Materials Project", "before_relaxation": {"space_group": "I-42d", "cell": {"a": 6.146, "c": 12.042}, "sites": [["Cd", "4a", 0, 0, 0], ["Sn", "4b", 0, 0, 0.5], ["As", "8d", 0.2546, 0.25, 0.125]]}}, "values": {"volume_Å3_per_atom": 28.77, "density_g_per_cm3": 5.5, "formation_energy_eV_per_atom": -0.106, "band_gap_eV": 0.0, "magnetic_order": "none"}, "notes_on_the_results": {"notes": ["Relaxed CdSnAs₂: space group I-42d, 8 atoms in the primitive cell, 28.77 Å³ per atom, 5.50 g/cm³", "Neighbours: Cd has 4 As at 2.66 Å [CdAs₄ tetrahedron]. Sn has 4 As at 2.65 Å [SnAs₄ tetrahedron]. As has 2 Sn at 2.65 Å and 2 Cd at 2.66 Å.", "Formation energy: −0.106 eV per atom, from hcp Cd (space group P6_3/mmc), grey Sn (space group Fd-3m) and grey As (space group R-3m).", "Magnetism: no moments survive from a start with parallel spins.", "Band gap (rev-vdW-DF2): none, or under 0.05 eV, as the valence and conduction bands touch or nearly do. They are at most 0.01 eV apart, and the search goes no further. The density of states at the Fermi level, averaged over about 0.1 eV, is under 0.02 per eV per atom."]}, "run_times": {"this_calculation": ["VASP, rev-vdW-DF2 single point, 3 runs (8 atoms): from 37 s (3×3×3 k-mesh, spin-polarised, light settings) to 90 s (128 k-points) on 16 vCPUs (AMD EPYC), summing to 3.5 min.", "The learned potential PET-OMat, finite-difference Hessian to precondition DFT's relaxation (8 atoms): 8 s on 4 vCPUs (AMD EPYC).", "VASP, rev-vdW-DF2 relaxation (8 atoms, 75 k-points, 3 steps): 2.6 min on 16 vCPUs (AMD EPYC).", "VASP, rev-vdW-DF2 single point with band energies (8 atoms, 5×5×5 k-mesh, bands at 323 k-points): 9.1 min on 16 vCPUs (AMD EPYC).", "Together these used 4.1 vCPU-hours."]}}